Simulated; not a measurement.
{"formula": "SmCrS3", "space_group": "Pnma", "property": "band gap and magnetic moments under pressure", "method": {"name": "r²SCAN, from cells of slightly less and more volume with the shape and atoms relaxed, at 0 K", "program": "our DFT code", "known_error": "In our tests of r²SCAN on nine mostly stiff crystals without moments, the gap's dE/d ln V was on average 1.0 eV from the measured one and its dE/dP 7 meV per GPa, though a soft crystal's error per GPa can be many times that, and those tests say nothing of a magnet's slopes; none of those tests used our PAW files with 4f in the core."}, "notes": ["With 4f held in the core, the band edges are those of the other electrons, and the real crystal may have a 4f level between them.", "The remaining notes are on the crystal's structure and ground state.", "The measured crystal that matches it was made under high pressure, and may be only metastable at normal pressure.", "Sm is calculated as trivalent, with its 4f electrons held in the core, so their moment and levels are left out. Its PAW file is pslibrary's, regenerated with an added f projector that was set by agreement with VASP.", "Sm's empty 4f level may really lie below the conduction band, and narrow the gap.", "r²SCAN can choose the wrong magnetic order, or give one to a crystal that really has none."], "caution": "Some of these results are doubtful; see the notes after them.", "values": {"gap_slope_with_pressure_meV_per_GPa": -5.8, "gap_slope_with_log_volume_eV": 0.55, "least_direct_gap_slope_with_log_volume_eV": 0.55, "log_moment_slope_with_log_volume": 0.31, "hydrostatic_bulk_modulus_GPa": 94.7}, "structure": {"cell": {"a": 7.668, "b": 3.749, "c": 13.037}, "sites": [["Sm", "4c", 0.0908, 0.25, 0.1712], ["Cr", "4c", 0.345, 0.25, 0.949], ["S", "4c", 0.1943, 0.25, 0.7894], ["S", "4c", 0.3394, 0.25, 0.5058], ["S", "4c", 0.4833, 0.25, 0.1113]], "relaxed_in": "r²SCAN", "starting_structure": "a measured one from the Crystallography Open Database"}, "ground_state": {"method": "r²SCAN", "program": "our DFT code", "energy_above_hull_meV_per_atom": 0, "band_gap_eV": 0.65, "magnetic_order_without_4f_moments": "antiferromagnetic"}, "notes_on_the_results": {"notes": ["With 2% less and more volume (steps of 0.02 in ln V), and the shape and atoms relaxed, in the same magnetic order, the pressure changes by +1.99 and −1.80 GPa, which is a bulk modulus of 94.7 GPa. Each 1% of volume changes a by 0.46%, b by 0.29% and c by 0.25%.", "The r²SCAN gap changes by −13 meV when squeezed and by +8 meV when stretched, so dE/d ln V is 0.55 eV and dE/dP is −5.8 meV per GPa. The two sides differ, so that slope is rough.", "The gap stays direct, so the least direct gap has nearly the same slope.", "The integral of the spin density's size, which is 0.68 μB per atom, changes by −0.63% when squeezed and by +0.61% when stretched, so d ln m/d ln V is 0.31.", "A slope of under 1 eV in the volume is within the method's error, so even its sign is unsure.", "The remaining notes are on the crystal's structure and ground state.", "Against the structure on which the magnetic orders were first compared, the lowest one's relaxation strains the crystal by up to 1.6% and shifts atoms by up to 0.07 Å.", "Without a U, the gap in r²SCAN of a compound with moments on an open d shell can be several times too narrow."]}, "run_times": {"this_property": ["Our DFT code, r²SCAN relaxation in a fixed cell, 8 runs (20 atoms, 112 k-points, spin-polarised): from 50 s (3 steps) to 1.7 min (5 steps) on 16 vCPUs (AMD EPYC), summing to 9.6 min.", "Our DFT code, r²SCAN single point with band energies, 3 runs (20 atoms, 112 k-points, bands at 39 k-points, spin-polarised): 27 to 38 s each on 16 vCPUs (AMD EPYC), summing to 95 s.", "Together these used 3.0 vCPU-hours."]}}